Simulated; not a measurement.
{"film": "amorphous In–Zn oxide (In:Zn = 5:1)", "defect": "one H in an oxygen vacancy", "method": "Plane-wave PAW DFT in VASP 6.6.1, with the potentials In_d, Ga_d_GW, Zn, O and H, at 450 eV, in a periodic amorphous cell of about 72 metal atoms, made self-consistent at the one k-point (¼, ¼, ¼). Each run begins with a rough one in PBEsol, which in a charged cell gives a BRMIX warning, as it starts from neutral atoms. Every run is a single point at a structure that r²SCAN relaxed in our DFT code, in a cell that a learned potential had quenched. A defect's structure is a minimum from a search about one site. It needn't be the lowest there, nor its charge the stable one. The cell has one defect for about 100 O, and a uniform background cancels any charge. Its O are matched to the perfect film's by the least movement, which also names any vacant site, and a distance from the defect is from the nearest of that site and its H. r²SCAN and LAK are meta-GGAs, and HSE06 is a screened hybrid. A quadrupole coupling, as NMR sees it, is C_Q = eQV_zz/h, where V_zz is the largest principal value in size of the electric field gradient at the nucleus, with the atoms at rest and no spin. η is that tensor's asymmetry, from 0 to 1, and near 1 the sign of C_Q means little. Q is 2.85783 for ²H, −25.58 for ¹⁷O, 772 for ¹¹⁵In, 107 for ⁷¹Ga and 122 for ⁶⁷Zn, in mb (Pyykkö, Mol. Phys. 116, 1328, 2018), the last good to 8%. The cores are frozen, so their polarisation is left out. The atoms described are any H, any hydroxyl's O, the nearest metal to any H on metal and, where electrons are trapped, the nearby metal or pair of metals whose spheres gain most s electrons in r²SCAN. Beside an H, those must also match the metals that hold the electrons in our DFT code. If that leaves no O or no metal, the most changed one is added, which is that within 4 Å whose 1s level the defect moves most, up or down. In, Ga and Zn count as bonded to O within 2.65, 2.35 and 2.5 Å, and to H within 2.45, 2.2 and 2.25, and H to O within 1.3.", "film's_making": "The film is modelled by 7 cubic, periodic and stoichiometric cells of 174 atoms, with no surface and no hydrogen of their own. A learned potential cooled each from a melt, at 30 K/ps from 1,900 to 700 K, at no pressure. Most compositions were cooled more slowly, but those like this one then tend to crystallise. 1 more of this film's cells was dropped for beginning to crystallise. r²SCAN relaxed the cells to zero pressure, though a cube keeps a shear stress of about 1 GPa, and aged them: it put a vacancy (neutral, and +2) or a proton at each O, or a hydride beside each metal atom, relaxed, undid that and relaxed again, and kept any form that was over 0.04 eV lower with no O–O or metal–metal bond. A wider search can still find lower ones. A sputtered or ALD film isn't made so, and its structure may differ.", "known_errors": "Against PySCF's r²SCAN with all electrons in 11 small molecules, the gradients at In, Ga and Zn were on average 10 to 12% too small with the usual potentials, and 2 to 4% with semicore ones, which free the next s and p shells. With either they were about 4% too small at O, and 3% too large at H. In four cells of amorphous InGaZnO₄, semicore potentials raised In's by 10%, Ga's by 9% and Zn's by 4%. No value here is corrected for that. In five defects' cells with the usual potentials, a cutoff of 600 eV or four k-points moved an element's in r²SCAN by under 1% on average. No larger cell was tried, and no second code has repeated a film.", "lab_check": "Against seven measured couplings of Zn, Ga and O in crystalline oxides and hydroxides, r²SCAN's median miss was 20%, which misses our bar of 15%, LAK's 20% and HSE06's 18%. r²SCAN's were 20 to 26% too small at three Ga, 43% at the one Zn, and up to 17% too large at three O. With semicore potentials, which we tried afterwards, its median miss was 18%. We found none at In or H, or in a film.", "series": "Quadrupole couplings: single H atoms in oxygen vacancies in amorphous In–Zn oxide (In:Zn = 5:1)", "cell": {"name": "cell 6, site 158", "atoms_with_no_defect": "In60 Zn12 O102", "side_Å": 13.24, "film's_density_g/cm³": 6.63}, "charge": "+1", "hydrogen_is": "H on metal", "metals_about_the_vacant_site_in_the_perfect_film": "InZn2", "atoms_within_4_Å_of_the_defect_or_described_below,_by_their_numbers_in_this_cell,_xyz_in_Å": "the vacant site: 0.06 0.04 -0.13; H 173: 0.00 0.00 0.00; Zn 61: 0.83 -1.51 0.45; Zn 62: -0.75 0.27 -1.78; In 15: -0.12 1.46 1.33; O 131: 0.79 1.13 -2.60; O 130: 1.76 -1.96 -1.25; O 129: 0.40 2.90 -0.14; O 114: -0.62 -2.60 1.06; O 125: -0.37 0.05 2.93; O 148: -1.74 -1.37 -2.02; O 83: -2.05 1.71 -1.68; O 75: 2.04 1.72 1.73; In 54: 2.33 -0.37 -2.40; O 149: 3.23 0.67 -0.67; O 166: 2.54 -1.55 1.40; O 104: -2.25 1.89 1.60; In 56: -1.85 -3.11 -0.63; In 30: 2.64 2.68 -0.23; O 139: -3.70 -0.04 -0.21; In 49: 3.48 0.24 1.62; In 25: -0.85 3.56 -1.64", "nuclei": [{"nucleus": "²H of atom 173", "is": "an H on metal", "neighbours_(and_how_many_O_each_metal_has)": "Zn at 1.77 Å (3 O), Zn at 1.95 Å (3 O), In at 1.97 Å (5 O); nearest O at 2.88 and 2.92 Å", "C_Q_MHz": {"r²SCAN": -0.039, "LAK": -0.04, "HSE06": -0.041}, "η": {"r²SCAN": 0.53, "LAK": 0.54, "HSE06": 0.5}}, {"nucleus": "¹⁷O of atom 104", "is": "the most changed O within 4 Å", "neighbours_(and_how_many_O_each_metal_has)": "In at 2.18 Å (6 O), In at 2.19 Å (5 O), In at 2.21 Å (5 O), In at 2.36 Å (5 O)", "from_the_defect_Å": 3.35, "in_the_perfect_film": "In at 2.17 Å (6 O), In at 2.19 Å (5 O), In at 2.24 Å (6 O), In at 2.43 Å (6 O)", "moved_from_there_Å": 0.15, "in_the_perfect_film_in_r²SCAN": {"C_Q_MHz": 2.79, "η": 0.78}, "C_Q_MHz": {"r²SCAN": 1.89, "LAK": 1.76, "HSE06": 2.02}, "η": {"r²SCAN": 0.96, "LAK": 0.98, "HSE06": 0.96}}, {"nucleus": "⁶⁷Zn of atom 61", "is": "the nearest metal to an H on metal", "neighbours": "O at 1.92, 1.96 and 1.99 Å; H at 1.77 Å; nearest metal Zn at 2.80 Å", "from_the_defect_Å": 1.77, "in_the_perfect_film": "O at 1.91, 1.91, 1.97 and 2.01 Å; nearest metal Zn at 2.73 Å", "moved_from_there_Å": 0.11, "in_the_perfect_film_in_r²SCAN": {"C_Q_MHz": 18.6, "η": 0.33}, "C_Q_MHz": {"r²SCAN": -20.0, "LAK": -20.1, "HSE06": -20.4}, "η": {"r²SCAN": 0.75, "LAK": 0.75, "HSE06": 0.73}}], "other_atoms_within_4_Å": {"columns": "the atom (and its neighbours), its distance from the defect in Å, C_Q in MHz in the perfect film in r²SCAN, the same here in r²SCAN, LAK and HSE06, and η here in r²SCAN", "rows": ["Zn 62 (3 O and 1 H, was 4 O) 1.85 39.0 31.5 31.9 31.9 0.50", "In 15 (5 O and 1 H, was 6 O) 1.97 -248 -136 -136 -146 0.51", "O 131 (In3Zn, was In4) 2.80 1.86 -2.84 -2.73 -2.82 0.86", "O 130 (In2Zn2) 2.86 -2.88 2.82 2.61 3.00 0.32", "O 129 (In4) 2.87 3.20 2.21 2.08 2.29 0.86", "O 114 (In3Zn) 2.88 -1.83 -1.87 -1.84 -1.94 0.89", "O 125 (In3, was In4) 2.95 -1.84 3.41 3.03 3.72 0.90", "O 148 (In3Zn) 2.96 -2.37 1.87 1.80 1.91 0.17", "O 83 (In3Zn) 3.10 0.72 1.51 1.44 1.54 0.33", "O 75 (In4) 3.18 -2.17 -2.03 -1.86 -2.22 0.61", "In 54 (6 O) 3.24 -293 -217 -216 -227 0.74", "O 149 (In4) 3.28 2.53 3.21 3.02 3.41 0.75", "O 166 (InZn3) 3.29 2.84 3.17 3.03 3.27 0.55", "In 56 (6 O) 3.68 -233 -230 -228 -243 0.87", "In 30 (6 O, was 7 O) 3.69 -272 -243 -242 -257 0.99", "O 139 (In3, was In3Zn) 3.71 2.86 5.49 5.01 5.81 0.07", "In 49 (5 O) 3.84 150 191 191 201 0.44", "In 25 (6 O) 3.94 -291 341 339 356 0.89"]}, "run_times": ["r²SCAN ground state, with core levels and field gradients, in VASP, 2 runs (174 atoms): 717 to 918 s each on 16 vCPUs (AMD EPYC).", "LAK ground state, with core levels and field gradients, in VASP (174 atoms): 828 s on 16 vCPUs (AMD EPYC).", "HSE06 ground state, with core levels and field gradients, in VASP (174 atoms): 2,932 s on 16 vCPUs (AMD EPYC)."]}